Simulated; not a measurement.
{"formula": "Ta4Nb4Rh", "space_group": "I4/mmm", "property": "electric field gradients and quadrupole couplings", "method": {"name": "r²SCAN", "program": "dft", "known_error": "In our tests on 74 crystals, 83 quadrupole couplings of various elements lay typically 10% from the measured ones, and within 25% four times in five, though small ones can be far off."}, "notes": ["The gradients are for atoms at rest. Vzz is the tensor's principal value of largest size. A coupling is the size of eQVzz/h, for the isotope's tabulated quadrupole moment Q (Stone, IAEA, INDC(NDS)-0833, 2021).", "Spin–orbit coupling is left out, which can move the gradients at and beside Ta. In our tests it moved some heavy elements' by next to nothing, and Bi's in Bi₂Se₃ by over half."], "caution": "Some of these results are doubtful; see the notes after them.", "values": {"sites": {"Ta": {"Vzz_1e21_V_per_m2": 3.94, "asymmetry": 0.42, "isotope": "181Ta", "quadrupole_coupling_size_MHz": 302, "highest_NQR_line_MHz": 63.6}, "Nb": {"Vzz_1e21_V_per_m2": 4.23, "asymmetry": 0.13, "Vzz_axis": "at right angles to c", "isotope": "93Nb", "quadrupole_coupling_size_MHz": 32.7, "highest_NQR_line_MHz": 5.45}, "Rh": {"Vzz_1e21_V_per_m2": 10.4, "asymmetry": 0.0}}}, "structure": {"cell": {"a": 9.745, "c": 3.298}, "sites": [["Ta", "8h", 0.336, 0.336, 0], ["Nb", "8i", 0.3312, 0, 0], ["Rh", "2a", 0, 0, 0]], "relaxed_in": "r²SCAN", "starting_structure": "a calculated one from the Alexandria database"}, "ground_state": {"method": "r²SCAN", "program": "dft", "energy_above_hull_meV_per_atom": 0, "magnetic_order": "none"}, "notes_on_the_results": {"notes": ["Among the atoms of Nb, Vzz lies along 2 different directions.", "By Löwdin's projections, Nb's d orbitals hold 4.44 electrons, and dxy + dx²−y² − (dxz + dyz)/2 − dz² is −0.02, with z along the axis of Vzz. These counts move charge from anions to cations, so they compare only between sites with like neighbours, and to about 0.03 electron. A positive imbalance makes Vzz more positive, but uneven p orbitals, which aren't counted, often outweigh it.", "At Ta and Rh, a coarser mesh of k-points may change the gradient by up to a quarter, or by 0.04 × 10²¹ V/m² where it is small."]}, "run_times": {"this_property": ["r²SCAN single point with electric field gradients (9 atoms, 2,592 k-points): 14 s on 16 vCPUs (AMD EPYC).", "r²SCAN single point with electric field gradients (9 atoms, 1,280 k-points): 24 s on 4 vCPUs (AMD EPYC).", "r²SCAN single point (9 atoms, 648 k-points): 23 s on 4 vCPUs (AMD EPYC).", "Together these used 6.9 vCPU-minutes."]}}